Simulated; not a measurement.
{"formula": "MgTe", "space_group": "P6_3mc", "property": "relaxed structure and ground state", "method": {"name": "AM05", "program": "VASP 6.6.1", "in_general": "The crystal is relaxed with density functional theory in VASP, a plane-wave PAW code, using AM05, a GGA functional, with spin. DFT starts from a learned potential's guess (PET-MAD or PET-OMat) where that lies near the starting structure, and from the starting structure too where the guess goes far. A few collinear magnetic orders are tried wherever a moment survives, and the relaxation keeps the starting symmetry unless such an order lowers it. All this is at 0 K, for perfectly ordered crystals, without zero-point energy, spin–orbit coupling, a Hubbard U or long-range dispersion forces. VASP gives the energies, forces and stresses, and our own optimiser moves the atoms and the cell, with the stress corrected for the finite cutoff.", "caveats": ["Spin–orbit coupling, which is left out, may narrow this gap. In our tests on 257 tellurides, pooled over methods from PBE and r²SCAN to hybrids and G₀W₀, it took 0.2 eV off the gap in the median, and up to 0.6."]}, "structure": {"cell": {"a": 4.593, "c": 7.425}, "sites": [["Mg", "2b", "1/3", "2/3", 0], ["Te", "2b", "1/3", "2/3", 0.3779]], "relaxed_in": "AM05", "starting_structure": "a measured one from the Crystallography Open Database", "before_relaxation": {"space_group": "P6_3mc", "cell": {"a": 4.54, "c": 7.395}, "sites": [["Mg", "2b", "1/3", "2/3", 0], ["Te", "2b", "1/3", "2/3", 0.37]]}}, "values": {"volume_Å3_per_atom": 33.91, "density_g_per_cm3": 3.72, "formation_energy_eV_per_atom": -0.808, "band_gap_eV": 2.41, "least_direct_gap_eV": 2.41, "magnetic_order": "none"}, "measured": ["Measured at an unlisted temperature: a = 4.540 Å and c = 7.395 Å (Klemm and Wahl, Zeitschrift für anorganische und allgemeine Chemie 266, 289, 1951; COD 1538744). The relaxed volume is 2.8% larger. In the measured cell, the relaxed fractional coordinates put every atom within 0.03 Å of its measured place."], "notes_on_the_results": {"notes": ["Relaxed MgTe: space group P6_3mc, 4 atoms in the primitive cell, 33.91 Å³ per atom, 3.72 g/cm³", "Neighbours: Mg has 4 Te (3 at 2.80 and 1 at 2.81 Å) [MgTe₄ tetrahedron]. Te has 4 Mg (3 at 2.80 and 1 at 2.81 Å).", "Formation energy: −0.808 eV per atom, from hcp Mg (space group P6_3/mmc) and trigonal Te (space group P3_121).", "Magnetism: no moments survive from a start with parallel spins.", "Band gap (AM05): 2.41 eV, direct, at Γ. Spin–orbit coupling, which is left out, may narrow this gap. In our tests on 257 tellurides, pooled over methods from PBE and r²SCAN to hybrids and G₀W₀, it took 0.2 eV off the gap in the median, and up to 0.6."]}, "run_times": {"this_calculation": ["VASP, AM05 single point, 2 runs (4 atoms): 17 s (48 k-points, spin-polarised, light settings) and 26 s (196 k-points) on 16 vCPUs.", "The learned potential PET-OMat, finite-difference Hessian to precondition DFT's relaxation (4 atoms): 13 s on 4 vCPUs (Intel Xeon).", "VASP, AM05 relaxation (4 atoms, 48 k-points, 3 steps): 15 s on 16 vCPUs (Intel Xeon).", "VASP, AM05 single point with band energies (4 atoms, 75 k-points, bands at 77 k-points): 40 s on 16 vCPUs (AMD EPYC).", "Together these used 27 vCPU-minutes."]}}